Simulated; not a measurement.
{"formula": "Ti2IrSe6", "space_group": "C2/m", "property": "one free layer's structure and bands, and the energy to peel it off the crystal", "method": {"name": "r²SCAN+rVV10", "program": "dft", "known_error": "In our tests its exfoliation energies lay within the wide scatter of measurements for three crystals and 35% under the one measurement for a fourth, and of gapless layers only graphene has been compared, whose work function it put 0.3 eV too low."}, "notes": ["The layer's values leave out spin–orbit coupling.", "The shortest contact between the crystal's layers is Se–Se.", "The layer was relaxed with about 14 Å of vacuum between its images, keeping its symmetry, and wasn't tested for distortions or unstable vibrations. Its cell is converged to about 0.3% by its stress, with any steps made between relaxations in fixed cells.", "The space group and the ground state are the bulk crystal's, as are the sizes of the errors in the later notes, though their warnings about the method hold for the layer too."], "caution": "Some of these results are doubtful; see the notes after them.", "values": {"exfoliation_energy_meV_per_Å2": 21.2, "exfoliation_energy_meV_per_atom": 73, "exfoliation_energy_from_a_better_stacking_meV_per_Å2": 21.6, "layer_band_gap_eV": 0.0, "layer_states_at_fermi_level_per_eV_per_atom": 0.26, "layer_work_function_eV": 5.5, "layer_magnetic_order": "none", "layer_thickness_between_outermost_nuclei_Å": 3.25, "layer_strain_when_freed_percent": {"least": -0.2, "greatest": -0.1}, "layer_spacing_in_the_crystal_Å": 6.32, "shortest_contact_between_layers_Å": 3.69}, "structure": {"free_layer": {"layer_group_in_its_standard_setting": "c2/m11", "cell": {"a": 3.546, "b": 8.862, "gamma": 101.54}, "columns": ["element", "x", "y", "height_Å"], "atoms": [["Ti", 0.3439, 0.6878, -0.001], ["Ti", 0.6561, 0.3122, 0.001], ["Ir", 0.0, 0.0, 0.0], ["Se", 0.8882, 0.7764, -1.625], ["Se", 0.548, 0.096, -1.57], ["Se", 0.2186, 0.4373, -1.49], ["Se", 0.7814, 0.5627, 1.49], ["Se", 0.452, 0.904, 1.57], ["Se", 0.1118, 0.2236, 1.625]], "relaxed_in": "r²SCAN+rVV10"}, "bulk_crystal": {"cell": {"a": 15.949, "b": 3.555, "c": 7.394, "beta": 111.23}, "sites": [["Ti", "4i", 0.344, 0, 0.6884], ["Ir", "2a", 0, 0, 0], ["Se", "4i", 0.1683, 0, 0.0805], ["Se", "4i", 0.1666, 0, 0.5681], ["Se", "4i", 0.4933, 0, 0.2346]], "relaxed_in": "r²SCAN+rVV10", "starting_structure": "a calculated one from the Alexandria database"}}, "ground_state": {"method": "r²SCAN+rVV10", "program": "dft", "energy_above_hull_meV_per_atom": 36, "magnetic_order": "none"}, "notes_on_the_results": {"notes": ["By an estimate from runs of rigid layers, the crystal would gain 0.5 meV/Å² by sliding its layers to another stacking."]}, "run_times": {"this_property": ["r²SCAN+rVV10 single point, 13 runs (9 atoms): from 12 s (112 k-points, cell with vacuum) to 94 s (1,232 k-points) on 16 vCPUs, summing to 8.1 min.", "r²SCAN+rVV10 relaxation in a fixed cell, 4 runs (9 atoms, 112 k-points, cell with vacuum): from 18 s (4 steps) to 22 s (6 steps) on 16 vCPUs (AMD EPYC), summing to 82 s.", "r²SCAN+rVV10 single point with band energies (9 atoms, 112 k-points, bands at 114 k-points, cell with vacuum): 25 s on 16 vCPUs (AMD EPYC).", "Together these used 2.6 vCPU-hours."]}}